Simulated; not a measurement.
{"molecule": "V(SH)", "what": "How (sulfanyl)vanadium ionises, takes up an electron and breaks into ions, in the gas", "formula": "HSV", "ligands": {"SH": "sulfanyl"}, "about": "Each species is calculated as one molecule in vacuum, in its lowest form found. Molecules are chosen to fill series, and some have never been made.", "series": ["The ions of M(SH), in the gas", "The ions of VX, in the gas", "The ions of V(SH)ₙ, in the gas", "Ions by the loss of SH from M(SH), in the gas", "Ions by the loss of X from VX, in the gas", "Ions by the loss of SH from V(SH)ₙ, in the gas"], "method": {"program": "PySCF 2.15.1, with density fitting. Our own code converges most of its orbitals, by direct minimisation, moves the atoms, and does some of its sums in a faster order.", "structures": "Relaxed in ωB97X-D3(BJ) and def2-TZVP (def2-SVP on C and H past 12 atoms), with core potentials beyond Kr, and with diffuse s and p functions for an anion. Differences of its forces gave the harmonic vibrations. Hirshfeld's charges and spins rest on spherical, spin-restricted Hartree–Fock atoms in their ground configurations, with fractional fillings.", "search": "A neutral's shapes, conformers and spins were searched with the learned potential OrbMol-v2, and then with DFT. Each ion was relaxed in its likely spins, first in def2-SVP, from the neutral's structure, from forms that the potential proposed and, with up to 8 atoms, from stretched and bent ones. It's the lowest form that any start reached, even if its bonds changed. Other isomers weren't searched for, and may lie lower.", "energies": "Differences of single points on those structures, with all electrons and scalar relativity (X2C), in x2c-TZVPPall with diffuse s, p and d functions (on H, x2c-TZVPall with a diffuse s). Each electronic state is the lowest found in ωB97X-D3(BJ), and the other methods start from it. Open shells are unrestricted, and so is a singlet where that was found to lower it. The main method is ωB97M-V, whose VV10 term is added after convergence, and B2GP-PLYP is a double hybrid. Each species has the spin that is lowest in ωB97M-V, unless all three other functionals put another lower. PBE0, and r²SCAN more so, tend to spread a hole or an extra electron too widely, which makes such ions too stable. An anion counts only if it holds its electron, in ωB97M-V and at its own structure, since the energy of one that doesn't depends on the basis.", "CCSD(T)": "On BHandHLYP's determinant of the same state, in x2c-QZVPPall with diffuse s to f functions (on H, x2c-TZVPPall with diffuse s and p). The empty orbitals are cut to the natural ones with fillings over about 10⁻⁴, and MP2 adds the rest. The valence is correlated, with the outer core of groups 1 to 12 and the filled d shell of groups 13 and 14. It isn't extrapolated to a complete basis.", "shared_terms": "Every method's value includes the same spin–orbit shift, from two-component X2C with Boettger's screening, in a split-valence basis, with 30% exact and 70% non-collinear Slater exchange, whose spin part is scaled where a transition metal's spin would otherwise change. In tests that scaling itself lowered a state by up to 0.14 eV (2% of an ionisation energy), and which states had it isn't recorded. The shift can also miss much of a degenerate level's lowering, which matters most in small radicals of heavy metals. Adiabatic values and thresholds are for 0 K, with the same unscaled zero-point energies. Vertical ones have none. An affinity is positive where the anion lies below the neutral.", "neutrals_whose_search_was_refined_in_PBE0-D3(BJ)_in_dft": ["SH"]}, "checks_against_measurements": ["On 24 measured vertical ionisation energies of transition metals' compounds (d⁰ and d¹⁰ halides and oxides, metallocenes and two carbonyls), ωB97M-V is off by a mean of 0.22 eV (2.3%), which passes the limit of 5% that was set beforehand, as do its trends. It had no case like this one, so this counts as unchecked.", "On 23 measured adiabatic ionisation energies of transition metals' compounds (small oxides, carbonyls, Cp compounds and three monofluorides), ωB97M-V is off by a mean of 0.22 eV (2.9%), which passes the limit of 5% that was set beforehand, as do its trends. It had no case like this one, so this counts as unchecked.", "On 36 measured adiabatic electron affinities of transition metals' compounds (mostly oxides and carbonyls, with only two halides), ωB97M-V is off by a mean of 0.20 eV (9.8%), which passes the limit of 12% that was set beforehand, as do its trends. It had no case like this one, so this counts as unchecked.", "On 14 measured vertical detachment energies (two thirds of them of metal halides' closed-shell anions), ωB97M-V is off by a mean of 0.13 eV (2.7%), but that is too few to judge. It gave no value for 1 more. Its mean signed error is -2.0%, and its largest is 0.22 eV. Its differences between related molecules are 17% off, and 5 of the 5 that are clearly not zero have the right sign. The other methods' mean errors are PBE0-D3(BJ) 11.1% on 14, r²SCAN-D4 15.0% on 14, B2GP-PLYP-D3(BJ) 5.4% on 14, CCSD(T) 1.2% on 14.", "On 16 measured thresholds of dissociative ionisation (of halomethanes, three hydrides and three carbonyls), ωB97M-V is off by a mean of 0.25 eV (2.1%), which passes the limit of 3% that was set beforehand, as do its trends. It had no case like this one, so this counts as unchecked.", "Vertical affinities and the other thresholds have no check of their own."], "check_of_the_search": "120 of these molecules, of up to 25 atoms, were drawn at random and calculated again from other starts, with twice the search. Of 63 main-group ones, 59 kept their ionisation energies and adiabatic affinity within 0.05 eV (about 0.5% of an ionisation energy), and in 1 a value changed by over 0.2 eV or only one search found the ion. Of 57 with a transition metal, 54 kept their ionisation energies and adiabatic affinity within 0.05 eV (about 0.5% of an ionisation energy), and in none a value changed by over 0.2 eV or only one search found the ion.", "check_in_a_second_code": "Psi4 1.11 repeated ωB97M-V's single points for 56 small molecules drawn at random, from its own first guess and with no search for the electronic state. Of 99 adiabatic ionisation energies and affinities, 88 agree within 0.02 eV (about 0.2% of an ionisation energy, or 1% of an affinity), and 9 differ by over 0.1 eV. In 8 of those Psi4's total energies are the higher, as they would be if it stopped in a higher state. The median difference is 0.3 meV. ", "doubts": ["Some of these results are doubtful; see the notes after them."], "ionisation": {"vertical_ionisation_energy": {"eV": {"ωB97M-V": 7.04, "PBE0-D3(BJ)": 7.14, "r²SCAN-D4": 7.15, "B2GP-PLYP-D3(BJ)": 6.92, "CCSD(T)": 7.03}, "agreement": "They agree on its sign, and span 0.23 eV (3% of ωB97M-V's).", "of_which_eV": {"spin–orbit": 0.0}}, "adiabatic_ionisation_energy": {"eV": {"ωB97M-V": 7.0, "PBE0-D3(BJ)": 7.1, "r²SCAN-D4": 7.12, "B2GP-PLYP-D3(BJ)": 6.9, "CCSD(T)": 6.99}, "agreement": "They agree on its sign, and span 0.22 eV (3% of ωB97M-V's).", "of_which_eV": {"zero-point": 0.01, "spin–orbit": 0.0}}, "the_ion's_relaxation_from_the_neutral's_structure_in_ωB97M-V_eV": -0.04, "the_orbital_that_is_emptied_in_ωB97M-V": {"percent_on": {"V 4s": 50, "V 3d": 47}, "rms_radius_Å": 1.6, "without_that_electron_it_is_a": "quartet"}}, "attachment": {"vertical_electron_affinity": {"eV": {"ωB97M-V": 0.96, "PBE0-D3(BJ)": 0.72, "r²SCAN-D4": 0.68, "B2GP-PLYP-D3(BJ)": 0.98, "CCSD(T)": 1.05}, "agreement": "They agree on its sign, and span 0.37 eV (39% of ωB97M-V's).", "of_which_eV": {"spin–orbit": 0.0}}, "adiabatic_electron_affinity": {"eV": {"ωB97M-V": 1.02, "PBE0-D3(BJ)": 0.77, "r²SCAN-D4": 0.7, "B2GP-PLYP-D3(BJ)": 1.05, "CCSD(T)": 1.12}, "agreement": "They agree on its sign, and span 0.42 eV (41% of ωB97M-V's).", "of_which_eV": {"zero-point": 0.01, "spin–orbit": 0.0}}, "anion's_vertical_detachment_energy": {"eV": {"ωB97M-V": 1.08, "PBE0-D3(BJ)": 0.84, "r²SCAN-D4": 0.79, "B2GP-PLYP-D3(BJ)": 1.12, "CCSD(T)": 1.21}, "agreement": "They agree on its sign, and span 0.42 eV (39% of ωB97M-V's).", "of_which_eV": {"spin–orbit": 0.0}}, "the_ion's_relaxation_from_the_neutral's_structure_in_ωB97M-V_eV": -0.06, "the_extra_electron's_orbital_in_the_relaxed_anion_in_ωB97M-V": {"percent_on": {"V 4s": 76, "beyond the free atoms' filled and partly filled shells": 16}, "rms_radius_Å": 2.6, "without_that_electron_it_is_a": "quintet"}}, "breaking": {"a_threshold_is": "The least energy that an electron has to bring, for two parts at rest in their lowest forms. An ion can appear later than that, since no barrier or rate of breaking is calculated, and attachment happens only at the molecule's resonances, which aren't calculated either. A negative threshold means that the step gives out energy. To break a bond into neutrals or an ion pair, an electron usually has to excite the molecule first, which can take several eV more than the energy given. Only the breaks that are listed were calculated, and another, such as one within a ligand or the loss of H2 or HX, may need less.", "breaks": [{"parts": [{"species": "V", "name": "vanadium atom", "spins": {"V": "quartet", "V⁺": "quintet", "V⁻": "quintet"}, "in_ωB97M-V_eV": {"adiabatic ionisation energy": 6.62, "adiabatic electron affinity": 0.45}}, {"species": "SH", "name": "sulfanyl radical", "spins": {"SH": "doublet", "SH⁺": "triplet", "SH⁻": "singlet"}, "in_ωB97M-V_eV": {"adiabatic ionisation energy": 10.39, "adiabatic electron affinity": 2.27}}], "thresholds": [{"bond dissociation energy at 0 K": "V(SH) → V + SH", "eV": {"ωB97M-V": 3.13, "PBE0-D3(BJ)": 3.62, "r²SCAN-D4": 3.81, "B2GP-PLYP-D3(BJ)": 2.98, "CCSD(T)": 3.05}, "agreement": "They agree on its sign, and span 0.83 eV (27% of ωB97M-V's).", "of_which_eV": {"zero-point": -0.05, "spin–orbit": -0.05}}, {"dissociative ionisation": "e⁻ + V(SH) → V⁺ + SH + 2 e⁻", "eV": {"ωB97M-V": 9.75, "PBE0-D3(BJ)": 9.99, "r²SCAN-D4": 10.19, "B2GP-PLYP-D3(BJ)": 9.66, "CCSD(T)": 9.91}, "agreement": "They agree on its sign, and span 0.53 eV (5% of ωB97M-V's).", "of_which_eV": {"zero-point": -0.05, "spin–orbit": -0.03}, "dissociation_energy_of_V(SH)⁺_into_these_in_ωB97M-V_eV": 2.75}, {"dissociative ionisation": "e⁻ + V(SH) → V + SH⁺ + 2 e⁻", "eV": {"ωB97M-V": 13.51, "PBE0-D3(BJ)": 13.98, "r²SCAN-D4": 14.19, "B2GP-PLYP-D3(BJ)": 13.27, "CCSD(T)": 13.4}, "agreement": "They agree on its sign, and span 0.92 eV (7% of ωB97M-V's).", "of_which_eV": {"zero-point": -0.06, "spin–orbit": -0.03}, "dissociation_energy_of_V(SH)⁺_into_these_in_ωB97M-V_eV": 6.51}, {"dissociative attachment": "e⁻ + V(SH) → V⁻ + SH", "eV": {"ωB97M-V": 2.68, "PBE0-D3(BJ)": 2.83, "r²SCAN-D4": 2.91, "B2GP-PLYP-D3(BJ)": 2.65, "CCSD(T)": 2.67}, "agreement": "They agree on its sign, and span 0.26 eV (10% of ωB97M-V's).", "of_which_eV": {"zero-point": -0.05, "spin–orbit": -0.02}, "dissociation_energy_of_V(SH)⁻_into_these_in_ωB97M-V_eV": 3.7}, {"dissociative attachment": "e⁻ + V(SH) → V + SH⁻", "eV": {"ωB97M-V": 0.86, "PBE0-D3(BJ)": 1.43, "r²SCAN-D4": 1.61, "B2GP-PLYP-D3(BJ)": 0.8, "CCSD(T)": 0.8}, "agreement": "They agree on its sign, and span 0.81 eV (94% of ωB97M-V's).", "of_which_eV": {"zero-point": -0.06, "spin–orbit": -0.03}, "dissociation_energy_of_V(SH)⁻_into_these_in_ωB97M-V_eV": 1.89}, {"ion pair": "e⁻ + V(SH) → V⁺ + SH⁻ + e⁻", "eV": {"ωB97M-V": 7.49, "PBE0-D3(BJ)": 7.8, "r²SCAN-D4": 7.99, "B2GP-PLYP-D3(BJ)": 7.48, "CCSD(T)": 7.66}, "agreement": "They agree on its sign, and span 0.51 eV (7% of ωB97M-V's).", "of_which_eV": {"zero-point": -0.06, "spin–orbit": 0.0}}]}], "notes": ["In ωB97M-V the lowest dissociative ionisation here is e⁻ + V(SH) → V⁺ + SH + 2 e⁻, at 9.75 eV. It's the lowest in the other methods too.", "In ωB97M-V the lowest dissociative attachment here is e⁻ + V(SH) → V + SH⁻, at 0.86 eV. It's the lowest in the other methods too."]}, "structures": [{"species": "V(SH)", "spin": "quintet", "⟨S²⟩_in_ωB97M-V": 6.01, "spins_relaxed": ["singlet", "triplet", "quintet"], "starts_relaxed": {"by the learned potential": 22, "by DFT": 15}, "in_ωB97X-D3(BJ)": {"parts": [{"part": "V", "count": 1, "Hirshfeld_charge_e": 0.25, "Hirshfeld_spin": 3.96}, {"part": "SH", "count": 1, "distances_Å": {"V–S": 2.284}, "Hirshfeld_charge_e": -0.25, "Hirshfeld_spin": 0.04}], "zero_point_energy_eV": 0.224, "harmonic_wavenumbers_cm⁻¹": "384 512 2718", "atoms_Å": "V 0.000 0.000 0.000; S -0.346 0.143 2.253; H -0.496 -1.175 2.462"}}, {"species": "V(SH)⁺", "spin": "quartet", "⟨S²⟩_in_ωB97M-V": 3.8, "spins_relaxed": ["doublet", "quartet", "sextet"], "starts_relaxed": {"by the learned potential": 22, "by DFT": 7}, "in_ωB97X-D3(BJ)": {"parts": [{"part": "V", "count": 1, "Hirshfeld_charge_e": 0.95, "Hirshfeld_spin": 3.07}, {"part": "SH", "count": 1, "distances_Å": {"V–S": 2.201}, "Hirshfeld_charge_e": 0.05, "Hirshfeld_spin": -0.07}], "zero_point_energy_eV": 0.229, "harmonic_wavenumbers_cm⁻¹": "464 530 2703", "atoms_Å": "V 0.000 0.000 0.000; S -0.319 0.228 2.165; H -0.406 -1.076 2.491"}}, {"species": "V(SH)⁻", "spin": "quartet", "⟨S²⟩_in_ωB97M-V": 3.87, "spins_relaxed": ["doublet", "quartet", "sextet"], "starts_relaxed": {"by the learned potential": 42, "by DFT": 9}, "in_ωB97X-D3(BJ)": {"parts": [{"part": "V", "count": 1, "Hirshfeld_charge_e": -0.55, "Hirshfeld_spin": 2.95}, {"part": "SH", "count": 1, "distances_Å": {"V–S": 2.408}, "Hirshfeld_charge_e": -0.45, "Hirshfeld_spin": 0.05}], "zero_point_energy_eV": 0.214, "harmonic_wavenumbers_cm⁻¹": "290 464 2703", "atoms_Å": "V 0.000 0.000 0.000; S -0.350 0.228 2.372; H -0.426 -1.090 2.623"}}], "notes_on_the_results": {"doubts": ["The methods disagree on the spin of V: the sextet is lower in PBE0-D3(BJ) and r²SCAN-D4, by up to 0.53 eV. The relaxed V is taken as the quartet in every method.", "The lowest state of V(SH)⁻ at the neutral's structure differs from the neutral's by more than one electron's orbital, so a spectrum's first strong band may be another's.", "The lowest state of V(SH) at the anion's structure differs from the anion's by more than one electron's orbital, so a spectrum's first strong band may be another's."]}, "run_times": ["search over shapes, conformers and spins, with the learned potential OrbMol-v2 (3 atoms): 10 s on 4 vCPUs (AMD EPYC).", "ωB97X-D3(BJ) relaxations of a neutral species, with its vibrations, and its single points in four functionals and with spin–orbit coupling, and its ions at that structure, its Hartree–Fock orbitals and its dipole in small fields, in PySCF, 3 runs (1 to 3 atoms): 40 to 497 s each on 4 vCPUs (AMD EPYC).", "CCSD(T) in a quadruple-zeta basis, in PySCF, 9 runs (1 to 3 atoms): 8 to 222 s each on 4 vCPUs (AMD EPYC).", "search over the ions' shapes, conformers and spins, with the learned potential OrbMol-v2 (3 atoms): 18 s on 4 vCPUs (AMD EPYC).", "ωB97X-D3(BJ) relaxations of a cation, with its vibrations, and its single points in four functionals and with spin–orbit coupling, in PySCF, 3 runs (1 to 3 atoms): 25 to 115 s each on 4 vCPUs (AMD EPYC).", "ωB97X-D3(BJ) relaxations of an anion, with its vibrations, and its single points in four functionals and with spin–orbit coupling, in PySCF, 3 runs (1 to 3 atoms): 28 to 295 s each on 4 vCPUs (AMD EPYC)."]}